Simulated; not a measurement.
{"material": "amorphous SiO₂/largely crystalline HfO₂ with an oxide layer of Sc", "family": "dipole layers between amorphous silica and largely crystalline hafnia", "design": {"dopant": "Sc", "codopant": null, "share": 50}, "added_cations_1e14_per_cm2": {"Sc": 7.26}, "method": "Learned potentials made this structure. NEP89 quenched the two films, and PET-MAD relaxed them, and then, with every mass set to 25 u, melted the middle of the stack at 5000 K, held it at 3200 K for 4.5 ps, cooled it to 1400 K in 9 ps and then to 100 K, and relaxed it. r²SCAN at 500 eV (PAW, Γ point, dipole correction) then relaxed it for up to 12 steps, towards 0.12 eV/Å. Atoms tagged 0 stayed where the potentials put them, and those tagged 2 moved as one body. The undoped stacks' and crystalline oxides' values were calculated beforehand in the DFT code, with the same PAW files. A threshold shift is the vacuum step of a blank, which is the same stack with a layer of HfO₂, less this stack's.", "check_against_measurements": "This method missed its check: for six elements, differences between mean shifts were 0.32 V off, where 0.25 was allowed and predicting no change gives 0.44. That supports a large change's direction, and not its size. The other quantities are unchecked. Measured with Sc alone, in other stacks: −0.05 V for a whole film of its oxide, with fixed charge taken out (Adachi et al., ECS Transactions 11(4), 157, 2007).", "limits": "There is no silicon channel, gate metal or fixed charge, and the layer was put at the interface by hand. The potentials have no explicit long-range electrostatics. PET-MAD's energies favour large dipoles more than r²SCAN's do, so it probably exaggerates differences between layers. The slab's free faces can set its gap. The melt's height is fixed by an assumed volume for each oxide, which the added thickness mostly repeats.", "note": "This is one small glass. Its step scatters from glass to glass by 0.6 to 1.2 V, depending on the layer, so only the mean of many is a prediction. A state's shares are as the DFT code divides it among the atoms, and another division would give other shares.", "zero_of_the_shifts": "The blank only adds HfO₂ to HfO₂, which should shift nothing, yet its vacuum step lies 0.26 ± 0.05 V from that of the stack with no layer, for an unknown cause. So the zero of these shifts is unsure by about that much, and those from the blank were mostly more negative than the measured ones. This layer's mean shift is negative from the blank and positive from the stack with no layer, so the calculation doesn't show which way it moves a threshold.", "threshold_shift_of_all_cells_V": {"mean": -0.062, "standard_error": 0.065, "cells": 127, "mean_from_the_stack_with_no_layer": 0.209}, "r2SCAN": {"vacuum_step_hafnia_less_silica_eV": -1.282, "slab_gap_eV": 4.096, "highest_filled_state_shares": {"O": 0.94, "Si": 0.01, "Hf": 0.02, "Sc": 0.03}, "lowest_empty_state_shares": {"O": 0.43, "Si": 0.0, "Hf": 0.56, "Sc": 0.0}, "threshold_shift_V": 0.227, "largest_force_left_eV_per_angstrom": 0.105, "dopants": {"Sc": {"effective_coordination_number": 4.52, "oxygen_bond_angstrom": 2.04, "share_of_its_oxygens_on_Si": 0.35, "share_of_its_oxygens_on_Hf": 0.65}}, "Si_O_Si_bridges": 42, "oxygens_on_one_Si": 12, "O_O_bonds": 0}, "structure_from_the_learned_potentials": {"cell_angstrom": [10.5, 10.5, 29.0], "elements": "O Si O O O Si Si Si Si O O Si O O Si O O Si O O O Si O O O O O Si Si Si O O O O O Si O Si O Si O O O Si Si O O O Si Si O O Si O Si O O O O O O Si O O Si O O O O O O Si Hf O O Hf O Hf O Hf O O Hf O Hf O O O O O Hf Hf Hf O O Hf O O O Hf O Hf O Hf O O O O Hf Hf Hf Hf O Hf O O O Hf O O O O O Hf O Hf O O O O Hf O O O O Hf O O O O O Hf O O O Sc Sc Sc O O O O O Sc O Sc O O O O Sc O Sc Sc", "tags": "00010110100001111010110111100011010001011100000110011110100001100101011122221121112222111111222122112222111122111222211221212211111221112122221111111111111111111111", "positions_angstrom": [[9.705, 2.914, 5.41], [5.353, 4.503, 6.821], [2.316, 9.972, 5.935], [6.01, 3.637, 10.742], [0.91, 6.389, 7.751], [4.886, 1.431, 13.883], [6.521, 9.663, 11.014], [0.956, 6.766, 6.152], [9.706, 7.89, 12.072], [6.154, 0.969, 8.017], [7.594, 1.298, 5.848], [10.492, 2.656, 8.561], [0.578, 3.699, 7.465], [7.284, 8.791, 9.893], [4.654, 2.734, 11.036], [1.638, 7.519, 9.914], [1.825, 10.05, 10.479], [9.18, 1.547, 6.187], [5.184, 10.096, 10.235], [6.654, 5.392, 6.442], [0.91, 3.596, 11.903], [1.985, 8.543, 11.072], [1.204, 1.643, 8.938], [9.121, 9.91, 15.538], [9.841, 0.094, 9.994], [4.076, 0.078, 14.289], [8.723, 3.924, 12.292], [7.882, 5.614, 7.447], [3.874, 9.891, 6.472], [2.011, 6.292, 8.936], [9.475, 6.852, 13.246], [6.629, 6.186, 10.232], [5.508, 2.968, 6.304], [2.196, 5.777, 12.562], [10.183, 0.298, 5.837], [0.75, 9.684, 6.4], [4.953, 0.424, 5.769], [7.771, 7.288, 9.735], [9.308, 1.839, 7.785], [2.142, 4.598, 11.499], [9.588, 1.614, 12.134], [3.493, 3.724, 11.488], [0.666, 5.363, 5.328], [6.073, 1.426, 6.451], [3.725, 6.947, 6.634], [9.153, 5.271, 6.603], [5.13, 4.514, 8.442], [1.982, 4.993, 9.885], [9.92, 3.16, 11.532], [10.303, 4.247, 6.144], [4.221, 5.457, 6.176], [9.82, 3.213, 9.919], [0.834, 0.112, 9.343], [8.633, 1.884, 15.349], [6.327, 4.702, 9.569], [3.804, 10.355, 8.036], [9.13, 9.408, 12.251], [2.442, 7.147, 5.698], [4.506, 8.368, 6.397], [0.769, 9.697, 8.034], [0.193, 8.203, 5.935], [9.047, 0.259, 11.37], [7.454, 0.519, 11.206], [7.91, 7.113, 8.098], [4.909, 0.551, 8.985], [0.824, 8.208, 12.202], [7.689, 4.542, 8.668], [4.326, 1.91, 9.684], [3.37, 6.848, 8.23], [3.345, 8.401, 11.848], [9.126, 7.218, 10.671], [10.166, 9.077, 16.403], [0.932, 6.567, 23.233], [0.923, 2.565, 21.665], [0.931, 5.09, 21.849], [4.43, 1.313, 23.246], [3.906, 7.704, 17.257], [2.994, 5.881, 17.094], [2.681, 5.416, 23.665], [0.842, 2.78, 19.36], [4.422, 9.972, 18.133], [9.618, 4.606, 14.917], [6.179, 3.976, 22.139], [6.182, 0.164, 23.672], [0.928, 1.31, 23.245], [7.928, 10.343, 21.851], [7.742, 10.248, 17.991], [2.25, 1.237, 19.358], [2.547, 3.883, 20.049], [0.736, 2.974, 17.452], [9.914, 6.312, 15.987], [4.541, 8.087, 19.215], [7.93, 6.566, 23.236], [4.426, 7.814, 21.658], [0.93, 10.345, 21.844], [7.04, 1.528, 18.622], [2.678, 2.606, 23.62], [7.925, 2.566, 21.66], [9.994, 4.38, 20.0], [0.899, 10.179, 19.28], [6.182, 7.856, 23.613], [7.929, 1.314, 23.244], [4.431, 10.341, 21.856], [2.68, 3.974, 22.144], [6.155, 9.241, 20.053], [4.078, 6.094, 19.127], [2.782, 9.185, 20.011], [6.322, 4.317, 20.02], [6.179, 9.228, 22.141], [9.679, 9.23, 22.13], [7.359, 0.182, 15.833], [6.212, 6.882, 16.392], [9.454, 5.136, 17.463], [4.43, 6.561, 23.24], [2.673, 7.859, 23.61], [9.672, 2.61, 23.621], [7.925, 7.816, 21.651], [0.231, 6.355, 19.949], [8.788, 6.613, 19.514], [9.681, 5.421, 23.663], [4.429, 5.09, 21.85], [3.347, 8.086, 14.699], [9.68, 7.861, 23.6], [4.406, 4.113, 19.336], [4.426, 2.562, 21.66], [2.678, 9.227, 22.136], [7.872, 6.613, 15.36], [6.364, 1.702, 16.81], [9.883, 8.93, 19.98], [6.436, 7.479, 18.316], [7.991, 8.515, 19.153], [9.681, 0.166, 23.661], [6.18, 5.414, 23.664], [6.486, 0.988, 14.117], [6.647, 5.007, 17.331], [7.935, 4.858, 18.856], [2.675, 0.164, 23.664], [5.228, 2.066, 19.217], [7.929, 5.093, 21.848], [0.932, 7.815, 21.647], [6.177, 2.607, 23.614], [9.678, 3.978, 22.144], [3.85, 4.04, 17.44], [10.173, 1.166, 19.518], [4.906, 1.721, 12.276], [4.042, 9.426, 16.191], [1.806, 7.078, 14.006], [4.51, 8.868, 13.272], [8.338, 2.937, 18.289], [6.857, 3.947, 14.348], [4.389, 2.639, 14.77], [0.752, 9.849, 17.338], [9.291, 8.018, 17.341], [4.032, 0.583, 19.726], [5.993, 8.997, 15.751], [8.21, 5.344, 13.723], [1.547, 5.86, 15.696], [4.72, 5.752, 15.714], [6.247, 8.88, 12.366], [0.42, 8.08, 15.362], [5.45, 3.803, 15.916], [1.399, 6.405, 18.469], [9.579, 3.263, 16.519], [7.893, 2.424, 13.653]]}, "structure_after_r2SCAN": {"cell_angstrom": [10.5, 10.5, 29.0], "elements": "O Si O O O Si Si Si Si O O Si O O Si O O Si O O O Si O O O O O Si Si Si O O O O O Si O Si O Si O O O Si Si O O O Si Si O O Si O Si O O O O O O Si O O Si O O O O O O Si Hf O O Hf O Hf O Hf O O Hf O Hf O O O O O Hf Hf Hf O O Hf O O O Hf O Hf O Hf O O O O Hf Hf Hf Hf O Hf O O O Hf O O O O O Hf O Hf O O O O Hf O O O O Hf O O O O O Hf O O O Sc Sc Sc O O O O O Sc O Sc O O O O Sc O Sc Sc", "tags": "00010110100001111010110111100011010001011100000110011110100001100101011122221121112222111111222122112222111122111222211221212211111221112122221111111111111111111111", "positions_angstrom": [[9.705, 2.914, 5.41], [5.353, 4.503, 6.821], [2.316, 9.972, 5.935], [6.015, 3.634, 10.726], [0.91, 6.389, 7.751], [4.848, 1.424, 13.821], [6.562, 9.678, 10.994], [0.956, 6.766, 6.152], [9.741, 7.9, 12.078], [6.154, 0.969, 8.017], [7.594, 1.298, 5.848], [10.492, 2.656, 8.561], [0.578, 3.699, 7.465], [7.326, 8.808, 9.874], [4.651, 2.741, 11.001], [1.616, 7.511, 9.906], [1.883, 10.051, 10.444], [9.18, 1.547, 6.187], [5.214, 10.103, 10.23], [6.654, 5.392, 6.442], [0.926, 3.595, 11.888], [2.019, 8.543, 11.039], [1.204, 1.643, 8.938], [9.121, 9.958, 15.432], [9.876, 0.073, 10.009], [4.035, 0.066, 14.191], [8.715, 3.931, 12.221], [7.882, 5.614, 7.447], [3.874, 9.891, 6.472], [2.011, 6.292, 8.936], [9.554, 6.849, 13.255], [6.64, 6.194, 10.23], [5.508, 2.968, 6.304], [2.194, 5.807, 12.477], [10.183, 0.298, 5.837], [0.75, 9.684, 6.4], [4.953, 0.424, 5.769], [7.786, 7.294, 9.734], [9.308, 1.839, 7.785], [2.148, 4.596, 11.462], [9.624, 1.622, 12.121], [3.507, 3.738, 11.471], [0.666, 5.363, 5.328], [6.073, 1.426, 6.451], [3.725, 6.947, 6.634], [9.153, 5.271, 6.603], [5.13, 4.514, 8.442], [1.984, 4.974, 9.851], [9.936, 3.165, 11.513], [10.303, 4.247, 6.144], [4.221, 5.457, 6.176], [9.824, 3.226, 9.906], [0.858, 0.11, 9.339], [8.608, 1.921, 15.228], [6.33, 4.709, 9.565], [3.804, 10.355, 8.036], [9.147, 9.41, 12.262], [2.442, 7.147, 5.698], [4.506, 8.368, 6.397], [0.769, 9.697, 8.034], [0.193, 8.203, 5.935], [9.083, 0.258, 11.38], [7.492, 0.533, 11.203], [7.91, 7.113, 8.098], [4.909, 0.551, 8.985], [0.855, 8.25, 12.174], [7.689, 4.542, 8.668], [4.316, 1.912, 9.657], [3.37, 6.848, 8.23], [3.4, 8.366, 11.768], [9.126, 7.211, 10.697], [10.177, 9.13, 16.292], [0.954, 6.61, 23.091], [0.946, 2.607, 21.523], [0.954, 5.133, 21.707], [4.452, 1.356, 23.103], [3.93, 7.712, 17.134], [2.99, 5.892, 16.957], [2.704, 5.459, 23.523], [0.864, 2.834, 19.21], [4.428, 9.999, 17.985], [9.574, 4.641, 14.786], [6.201, 4.019, 21.997], [6.204, 0.207, 23.529], [0.95, 1.352, 23.102], [7.95, 10.386, 21.708], [7.746, 10.317, 17.881], [2.27, 1.285, 19.222], [2.57, 3.939, 19.913], [0.757, 3.054, 17.311], [9.869, 6.384, 15.806], [4.561, 8.112, 19.087], [7.952, 6.608, 23.093], [4.448, 7.856, 21.515], [0.952, 10.388, 21.701], [7.073, 1.609, 18.511], [2.701, 2.649, 23.477], [7.947, 2.609, 21.517], [10.013, 4.426, 19.854], [0.914, 10.235, 19.17], [6.204, 7.899, 23.471], [7.951, 1.357, 23.101], [4.453, 10.384, 21.714], [2.702, 4.017, 22.001], [6.162, 9.289, 19.918], [4.133, 6.119, 18.993], [2.805, 9.232, 19.874], [6.36, 4.326, 19.878], [6.202, 9.27, 21.999], [9.701, 9.273, 21.987], [7.352, 0.201, 15.76], [6.163, 6.906, 16.277], [9.449, 5.216, 17.296], [4.452, 6.603, 23.098], [2.696, 7.902, 23.468], [9.694, 2.653, 23.479], [7.948, 7.858, 21.508], [0.247, 6.413, 19.822], [8.804, 6.66, 19.374], [9.703, 5.464, 23.521], [4.451, 5.132, 21.708], [3.356, 8.072, 14.612], [9.702, 7.904, 23.458], [4.431, 4.142, 19.203], [4.448, 2.605, 21.518], [2.7, 9.27, 21.993], [7.8, 6.647, 15.214], [6.389, 1.775, 16.712], [9.898, 8.976, 19.845], [6.454, 7.518, 18.188], [8.004, 8.551, 19.016], [9.703, 0.209, 23.519], [6.202, 5.457, 23.521], [6.441, 0.992, 14.063], [6.636, 5.037, 17.197], [7.958, 4.914, 18.706], [2.697, 0.207, 23.522], [5.241, 2.099, 19.083], [7.951, 5.136, 21.706], [0.954, 7.858, 21.504], [6.199, 2.65, 23.472], [9.7, 4.021, 22.002], [3.841, 4.056, 17.322], [10.193, 1.221, 19.38], [4.906, 1.711, 12.217], [4.014, 9.447, 16.085], [1.805, 7.099, 13.93], [4.539, 8.848, 13.214], [8.379, 3.0, 18.142], [6.817, 3.968, 14.218], [4.346, 2.628, 14.706], [0.759, 9.89, 17.235], [9.283, 8.074, 17.214], [4.051, 0.608, 19.579], [5.976, 9.023, 15.639], [8.152, 5.358, 13.613], [1.516, 5.89, 15.6], [4.691, 5.761, 15.58], [6.299, 8.882, 12.34], [0.439, 8.143, 15.259], [5.44, 3.816, 15.805], [1.442, 6.449, 18.384], [9.591, 3.318, 16.365], [7.84, 2.42, 13.542]]}, "run_times": ["melt and quench of 2 cells with the learned potential PET-MAD, 64 runs (164 atoms): 3,988 to 5,623 s each on 4 vCPUs (AMD EPYC).", "r²SCAN relaxation, 127 runs (164 atoms): 100 to 1,087 s each on 16 vCPUs (AMD EPYC, Intel Xeon).", "HSE06 single point, 4 runs (164 atoms): 388 to 533 s each on 16 vCPUs (AMD EPYC)."]}